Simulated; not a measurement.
{"formula": "CaV3O8", "space_group": "C2/m", "property": "relaxed structure and formation energy", "method": {"name": "r²SCAN+U (U = 1 eV on V)", "program": "dft", "known_error": "On oxides and halides with a U in our tests, it missed measured formation enthalpies by 0.03 eV per atom and volumes by 1% on average."}, "notes": ["The hull is built from a list of measured and predicted phases of these elements, in the same method. Most of those were relaxed by a learned potential and then loosely by DFT, which in a few left the potential's cell as it was.", "The energies of the metals with a U, and of O₂, F₂ and Cl₂, each have a shift that is fitted to measured formation enthalpies.", "A label such as V1 counts that element's sites, in the structure's order.", "The formation energy is relative to fcc Ca, V's fitted energy and O₂'s fitted energy.", "In our tests on six oxides and oxyhalides of Ti or V with one d electron, the gap in r²SCAN with a U was 0.1 to 0.7 eV too narrow in three, but about 0.8 too wide in the three whose measured gaps are only 0.1 to 0.2 eV.", "r²SCAN+U can choose the wrong magnetic order, or give one to a crystal that really has none.", "A U can give moments to a compound with one d electron that really has none, as it does the metal SrVO₃, and VO₂, whose ions really pair."], "caution": "Some of these results are doubtful; see the notes after them.", "values": {"formation_energy_eV_per_atom": -2.617, "energy_above_hull_meV_per_atom": 16, "band_gap_eV": 0.95, "gap_is_direct": false, "least_direct_gap_eV": 1.1, "density_g_per_cm3": 3.34, "volume_Å3_per_atom": 13.3, "magnetic_order": "ferromagnetic", "kind_of_order_is_decided_in_this_method": false, "net_moment_μB_per_formula_unit": 1.0, "dimensions_of_bonding": 3, "is_polar": false, "nearest_neighbours_Å": {"V–O": 1.64, "Ca–O": 2.38}, "neighbours": {"Ca": "6 O (2 at 2.38 and 4 at 2.39 Å) [CaO₆ octahedron, angles 69 to 111°]", "V1": "6 O (2 at 1.84 and 4 at 1.97 Å) [VO₆ octahedron, angles 86 to 94°]", "V2": "4 O (1 at 1.64, 1 at 1.73 and 2 at 1.75 Å) [VO₄ tetrahedron, angles 107 to 113°]", "O1": "2 V at 1.73 and 1.84 Å (143° apart)", "O2": "1 V at 1.64 Å and 1 Ca at 2.38 Å", "O3": "2 V at 1.75 and 1.97 Å (133° apart) and 1 Ca at 2.39 Å"}, "shortest_distances_of_other_pairs_Å": {"V–V": 3.39, "Ca–V": 3.39}, "lowest_mixture_of_other_formulas": [{"formula": "CaV2O6", "space_group": "C2/m", "share_of_atoms": 0.75, "formation_energy_eV_per_atom": -2.692, "structure_is_from": "the Materials Project"}, {"formula": "VO2", "space_group": "Pbca", "share_of_atoms": 0.25, "formation_energy_eV_per_atom": -2.459, "structure_is_from": "the Materials Project"}], "energy_above_that_mixture_meV_per_atom": 16}, "structure": {"cell": {"a": 8.386, "b": 5.614, "c": 6.781, "beta": 90.92}, "sites": [["Ca", "2a", 0, 0, 0], ["V", "2c", 0, 0, 0.5], ["V", "4i", 0.363, 0, 0.726], ["O", "4i", 0.2173, 0, 0.5434], ["O", "4i", 0.2795, 0, 0.9426], ["O", "8j", 0.0237, 0.2402, 0.2903]], "relaxed_in": "r²SCAN+U (U = 1 eV on V)", "before_relaxation": {"source": "a calculated one from the Open Quantum Materials Database", "space_group": "C2/m", "cell": {"a": 8.044, "b": 5.518, "c": 6.769, "beta": 92.32}, "sites": [["Ca", "2a", 0, 0, 0], ["V", "2c", 0, 0, 0.5], ["V", "4i", 0.3755, 0, 0.7266], ["O", "4i", 0.2378, 0, 0.529], ["O", "4i", 0.2897, 0, 0.9464], ["O", "8j", 0.0027, 0.2333, 0.2886]]}}, "notes_on_the_results": {"notes": ["DFT reaches this structure both by itself and after a learned potential has taken the relaxation's first steps. No distortion of lower symmetry was looked for, except any that an order of spins or orbitals brings, so the crystal may be unstable against one.", "Another state ties with parallel spins, which are shown by convention.", "The lowest orders that were compared lie within 1 meV per magnetic atom of each other, so in this method the crystal would order only below about 10 K, if at all, unless other pairs of spins couple more strongly.", "Learned potentials relaxed some other structures of this formula and put them higher, and DFT didn't calculate them, so one may still be lower. The nearest is in space group P2_1/m, and is estimated to lie about 55 meV per atom higher.", "The relaxed crystal is itself among the listed phases, one from OQMD.", "The magnetic order is undecided, since the lowest states are too close to rank with confidence.", "The gap depends on the order: in r²SCAN+U and on the same k-points, another state, with opposed spins and no net moment, has a gap that is 0.21 eV wider.", "Occupations of the d shells' natural orbitals, out of 1 for each spin, with U = 1 eV on V: V1, majority 0.98, 0.36, 0.29, 0.22, 0.21 and minority 0.31, 0.28, 0.18, 0.17, 0.11; V2, majority 0.37, 0.35, 0.34, 0.30, 0.28 and minority 0.37, 0.34, 0.33, 0.29, 0.28.", "The electrons with a U may settle in several states, and this is the lowest that a search found in this cell.", "The band gap is indirect, from a point near k = (1, 0.2, −0.5) to Γ. Both edges of the gap belong to the majority spin. The least direct gap within one spin lies at the zone-boundary point k = (0, 0, 0.5). Here k is in the reciprocal axes of the conventional cell."]}, "run_times": {"relaxation_and_ground_state": ["The learned potential PET-OMat, first guess at the structure, which DFT may not use (12 atoms): 10 s on 4 vCPUs (AMD EPYC).", "r²SCAN+U single point, 10 runs (12 atoms): from 10 s (128 k-points, light settings) to 56 s (60 k-points, spin-polarised) on 4 vCPUs, summing to 3.2 min.", "r²SCAN+U single point, 9 runs (spin-polarised): from 11 s (24 atoms, 72 k-points, light settings) to 1.7 min (12 atoms, 288 k-points) on 16 vCPUs, summing to 5.7 min.", "r²SCAN+U search for the lowest filling of the orbitals, 3 runs (12 atoms, 18 k-points, spin-polarised, light settings): 12 to 36 s each on 4 vCPUs, summing to 62 s.", "r²SCAN+U relaxation, 2 runs (12 atoms, spin-polarised): 98 s (60 k-points, 8 steps) and 2.1 min (128 k-points, 10 steps) on 16 vCPUs (AMD EPYC).", "r²SCAN+U single point with band energies, 2 runs (12 atoms, 240 k-points, spin-polarised): 14 s (bands at 215 k-points) and 29 s (bands at 19 k-points) on 16 vCPUs (AMD EPYC).", "Together these used 3.0 vCPU-hours."]}}